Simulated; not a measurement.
{"material": "amorphous SiO₂/largely crystalline HfO₂ with an oxide layer of 50% Dy and 50% Nd", "family": "dipole layers between amorphous silica and largely crystalline hafnia", "design": {"dopant": "Dy", "codopant": "Nd", "share": 50}, "added_cations_1e14_per_cm2": {"Dy": 3.63, "Nd": 3.63}, "method": "Learned potentials made this structure. NEP89 quenched the two films, and PET-MAD relaxed them, and then, with every mass set to 25 u, melted the middle of the stack at 5000 K, held it at 3200 K for 4.5 ps, cooled it to 1400 K in 9 ps and then to 100 K, and relaxed it. r²SCAN in our DFT code at 500 eV (PAW, Γ point, dipole correction) then relaxed it for up to 12 steps, towards 0.12 eV/Å. Atoms tagged 0 stayed where the potentials put them, and those tagged 2 moved as one body. The undoped stacks' and crystalline oxides' values were calculated beforehand in our DFT code, with the same PAW files. A threshold shift is the vacuum step of a blank, which is the same stack with a layer of HfO₂, less this stack's. The learned potential is poor for open 4f shells, so it melted Y in place of Dy, and only the DFT relaxation tells the two apart. There Dy is trivalent, with its 4f electrons held in the core, so their levels are left out of the gap. The learned potential is poor for open 4f shells, so it melted La in place of Nd, and only the DFT relaxation tells the two apart. There Nd is trivalent, with its 4f electrons held in the core, so their levels are left out of the gap.", "check_against_measurements": "This method missed its check: for six elements, differences between mean shifts were 0.32 V off, where 0.25 was allowed and predicting no change gives 0.44. That supports a large change's direction, and not its size. The other quantities are unchecked. Measured with Dy alone, in other stacks: about −0.25 V from a 1 nm cap, of which an unknown share reached the interface (Van Elshocht et al., Journal of Vacuum Science and Technology B 27, 209, 2009). No measured shift was compared for Nd.", "limits": "There is no silicon channel, gate metal or fixed charge, and the layer was put at the interface by hand. The potentials have no explicit long-range electrostatics. PET-MAD's energies favour large dipoles more than r²SCAN's do, so it probably exaggerates differences between layers. The slab's free faces can set its gap. The melt's height is fixed by an assumed volume for each oxide, which the added thickness mostly repeats.", "note": "This is one small glass. Its step scatters from glass to glass by 0.6 to 1.2 V, depending on the layer, so only the mean of many is a prediction. A state's shares are as our DFT code divides it among the atoms, and another division would give other shares.", "caution": "Some of these results are doubtful; see the notes after them.", "zero_of_the_shifts": "The blank only adds HfO₂ to HfO₂, which should shift nothing, yet its vacuum step lies 0.26 ± 0.05 V from that of the stack with no layer, for an unknown cause. So the zero of these shifts is unsure by about that much, and those from the blank were mostly more negative than the measured ones.", "threshold_shift_of_all_cells_V": {"mean": -0.592, "standard_error": 0.069, "cells": 128, "mean_from_the_stack_with_no_layer": -0.327}, "r2SCAN": {"vacuum_step_hafnia_less_silica_eV": -0.89, "slab_gap_eV": 4.246, "highest_filled_state_shares": {"Si": 0.02, "O": 0.95, "Hf": 0.01, "Nd": 0.0, "Dy": 0.01}, "lowest_empty_state_shares": {"Si": 0.0, "O": 0.39, "Hf": 0.6, "Nd": 0.01, "Dy": 0.0}, "threshold_shift_V": -0.376, "largest_force_left_eV_per_angstrom": 0.119, "dopants": {"Dy": {"effective_coordination_number": 5.31, "oxygen_bond_angstrom": 2.273, "share_of_its_oxygens_on_Si": 0.33, "share_of_its_oxygens_on_Hf": 0.67}, "Nd": {"effective_coordination_number": 5.24, "oxygen_bond_angstrom": 2.381, "share_of_its_oxygens_on_Si": 0.37, "share_of_its_oxygens_on_Hf": 0.63}}, "Si_O_Si_bridges": 41, "oxygens_on_one_Si": 14, "O_O_bonds": 0}, "structure_from_the_learned_potentials": {"cell_angstrom": [10.5, 10.5, 29.0], "elements": "Si O Si O O O O O O Si O O Si O O O Si O O O Si O O O Si O O O O O Si O Si Si Si Si Si Si O O O O O Si Si O O O Si O O Si O Si Si O O Si O Si O O O O Si O O O O O Si O O O O Hf O O O O Hf O O Hf O Hf Hf O O O O O Hf O Hf O Hf O Hf Hf Hf O Hf O Hf O Hf O Hf O O Hf O O Hf O Hf O O O O O O Hf Hf Hf Hf O O O O Hf O O O O O O O O O Hf O O Nd O Dy O O O Dy Dy O O Dy O Nd O O Nd O O Nd O", "tags": "11010110011110111000000011111010111100011100100100101001100110111001000112222112122212121111211211121212221122211211221112111221122222221111221211111111111111111111", "positions_angstrom": [[2.636, 5.834, 14.124], [4.851, 1.335, 10.538], [9.562, 9.841, 6.382], [7.319, 8.294, 12.832], [8.583, 8.67, 5.774], [1.734, 4.864, 15.037], [0.352, 1.524, 11.739], [3.155, 3.699, 7.937], [9.185, 4.072, 5.677], [2.49, 5.732, 11.147], [1.43, 0.22, 9.692], [1.154, 8.243, 9.441], [7.468, 8.655, 9.509], [2.905, 9.26, 7.669], [3.546, 9.169, 10.161], [7.316, 2.201, 10.272], [2.263, 9.405, 9.196], [1.441, 1.63, 7.372], [7.373, 2.01, 5.856], [2.531, 6.176, 7.387], [7.741, 3.559, 6.308], [5.068, 5.57, 7.666], [2.299, 7.861, 5.446], [6.284, 1.317, 8.128], [0.538, 1.529, 10.148], [1.528, 2.761, 9.689], [9.948, 6.37, 8.896], [4.129, 6.003, 14.811], [9.079, 8.929, 9.723], [8.574, 0.166, 7.399], [6.213, 1.088, 9.748], [7.752, 3.458, 7.964], [3.61, 8.438, 11.626], [8.441, 2.954, 9.382], [7.58, 4.834, 13.669], [10.05, 5.474, 10.278], [7.122, 0.737, 6.872], [2.515, 6.272, 5.769], [0.587, 4.054, 7.392], [4.971, 7.611, 12.038], [9.039, 4.245, 10.21], [3.465, 5.508, 9.845], [2.121, 0.061, 5.468], [1.067, 1.28, 5.804], [6.57, 7.2, 11.928], [4.037, 5.784, 5.292], [10.129, 0.573, 5.469], [5.326, 1.077, 13.668], [3.575, 5.255, 8.221], [0.416, 9.106, 6.893], [1.052, 5.1, 10.719], [7.108, 8.424, 6.473], [1.928, 7.308, 14.121], [5.492, 5.781, 6.106], [1.964, 9.177, 6.343], [6.716, 10.016, 9.91], [6.359, 4.066, 14.472], [1.657, 3.068, 8.109], [7.347, 8.009, 8.032], [2.437, 2.468, 15.753], [6.977, 7.388, 10.382], [6.373, 9.893, 6.313], [6.895, 5.681, 12.407], [2.87, 5.102, 12.605], [10.169, 7.76, 9.739], [0.985, 2.749, 5.094], [1.237, 5.369, 5.221], [9.678, 1.874, 9.298], [6.233, 7.219, 5.84], [6.572, 4.59, 5.78], [0.334, 4.105, 5.792], [9.874, 6.905, 11.197], [8.684, 8.526, 17.751], [2.358, 8.095, 22.085], [0.595, 3.162, 23.9], [4.107, 6.981, 22.372], [5.853, 5.575, 21.886], [0.43, 1.765, 20.178], [3.823, 9.02, 16.041], [7.612, 0.355, 23.837], [6.472, 2.915, 18.884], [4.103, 3.166, 23.898], [0.602, 0.353, 23.843], [4.101, 1.73, 22.374], [7.548, 1.645, 20.363], [0.607, 6.978, 22.378], [9.616, 4.981, 19.828], [7.599, 3.164, 23.896], [6.387, 6.115, 16.977], [7.902, 6.672, 20.25], [0.223, 9.43, 19.773], [7.736, 0.643, 18.26], [9.35, 4.314, 23.473], [5.192, 4.34, 19.466], [6.414, 10.414, 19.76], [2.346, 0.318, 21.888], [9.317, 7.978, 19.524], [2.966, 2.701, 19.446], [6.282, 2.061, 15.134], [2.349, 4.313, 23.473], [2.03, 8.352, 19.561], [5.851, 2.846, 22.078], [3.045, 4.604, 19.576], [4.1, 5.605, 23.84], [0.597, 1.728, 22.371], [4.114, 8.414, 23.9], [8.314, 6.943, 16.486], [0.498, 6.958, 20.288], [5.852, 4.315, 23.467], [7.607, 8.414, 23.898], [5.858, 8.098, 22.077], [4.914, 4.827, 16.204], [1.001, 4.597, 19.198], [9.35, 5.574, 21.893], [1.638, 1.542, 18.47], [2.808, 1.074, 16.654], [9.36, 9.566, 23.469], [9.361, 8.096, 22.085], [5.185, 1.268, 18.901], [3.936, 3.106, 15.487], [8.054, 9.402, 20.202], [0.612, 8.411, 23.906], [5.881, 0.336, 16.183], [4.328, 10.351, 17.435], [9.376, 0.581, 19.622], [7.603, 1.73, 22.367], [5.86, 9.563, 23.468], [8.254, 3.814, 19.159], [1.726, 7.591, 17.802], [5.855, 0.321, 21.886], [7.598, 5.607, 23.845], [7.607, 6.981, 22.372], [4.104, 0.355, 23.842], [2.348, 2.842, 22.088], [9.356, 0.321, 21.882], [2.344, 5.57, 21.89], [2.449, 7.316, 11.489], [10.273, 7.068, 15.826], [3.64, 6.955, 20.121], [6.175, 3.188, 16.938], [0.601, 5.603, 23.85], [2.359, 9.564, 23.474], [5.365, 9.055, 18.712], [9.349, 2.848, 22.08], [5.789, 6.676, 19.209], [8.207, 5.974, 14.649], [8.692, 10.364, 16.393], [3.426, 5.176, 17.654], [8.772, 3.833, 13.243], [1.689, 2.043, 14.37], [1.598, 8.669, 15.785], [1.057, 5.469, 17.024], [9.456, 6.103, 18.177], [10.353, 0.733, 17.801], [10.038, 2.132, 13.672], [10.373, 9.757, 14.868], [5.516, 9.168, 14.391], [3.506, 9.604, 12.739], [1.447, 3.06, 16.944], [9.552, 7.898, 13.677], [2.659, 10.155, 18.795], [8.196, 1.524, 14.914], [3.534, 1.428, 12.352], [7.73, 8.558, 15.404]]}, "structure_after_r2SCAN": {"cell_angstrom": [10.5, 10.5, 29.0], "elements": "Si O Si O O O O O O Si O O Si O O O Si O O O Si O O O Si O O O O O Si O Si Si Si Si Si Si O O O O O Si Si O O O Si O O Si O Si Si O O Si O Si O O O O Si O O O O O Si O O O O Hf O O O O Hf O O Hf O Hf Hf O O O O O Hf O Hf O Hf O Hf Hf Hf O Hf O Hf O Hf O Hf O O Hf O O Hf O Hf O O O O O O Hf Hf Hf Hf O O O O Hf O O O O O O O O O Hf O O Nd O Dy O O O Dy Dy O O Dy O Nd O O Nd O O Nd O", "tags": "11010110011110111000000011111010111100011100100100101001100110111001000112222112122212121111211211121212221122211211221112111221122222221111221211111111111111111111", "positions_angstrom": [[2.862, 5.65, 14.015], [4.829, 1.311, 10.469], [9.562, 9.841, 6.382], [7.366, 8.134, 12.74], [8.583, 8.67, 5.774], [1.946, 4.646, 14.871], [0.374, 1.387, 11.684], [3.155, 3.699, 7.937], [9.185, 4.072, 5.677], [2.52, 5.678, 11.107], [1.475, 0.197, 9.645], [1.158, 8.224, 9.438], [7.47, 8.627, 9.514], [2.905, 9.26, 7.669], [3.569, 9.086, 10.154], [7.326, 2.169, 10.266], [2.288, 9.365, 9.198], [1.441, 1.63, 7.372], [7.373, 2.01, 5.856], [2.531, 6.176, 7.387], [7.741, 3.559, 6.308], [5.068, 5.57, 7.666], [2.299, 7.861, 5.446], [6.284, 1.317, 8.128], [0.55, 1.48, 10.103], [1.508, 2.742, 9.678], [9.968, 6.348, 8.875], [4.373, 5.771, 14.648], [9.085, 8.898, 9.722], [8.574, 0.166, 7.399], [6.215, 1.065, 9.742], [7.752, 3.458, 7.964], [3.655, 8.313, 11.6], [8.447, 2.924, 9.373], [7.732, 4.669, 13.504], [10.076, 5.439, 10.247], [7.122, 0.737, 6.872], [2.515, 6.272, 5.769], [0.587, 4.054, 7.392], [5.005, 7.448, 11.968], [9.062, 4.216, 10.178], [3.502, 5.508, 9.82], [2.121, 0.061, 5.468], [1.067, 1.28, 5.804], [6.609, 7.039, 11.848], [4.037, 5.784, 5.292], [10.129, 0.573, 5.469], [5.502, 0.871, 13.511], [3.575, 5.255, 8.221], [0.416, 9.106, 6.893], [1.075, 5.06, 10.688], [7.108, 8.424, 6.473], [2.185, 7.124, 14.062], [5.492, 5.781, 6.106], [1.964, 9.177, 6.343], [6.722, 9.991, 9.921], [6.551, 3.877, 14.328], [1.657, 3.068, 8.109], [7.347, 8.009, 8.032], [2.671, 2.267, 15.562], [6.997, 7.307, 10.311], [6.373, 9.893, 6.313], [6.989, 5.517, 12.27], [3.021, 4.978, 12.475], [10.178, 7.732, 9.726], [0.985, 2.749, 5.094], [1.237, 5.369, 5.221], [9.68, 1.836, 9.269], [6.233, 7.219, 5.84], [6.572, 4.59, 5.78], [0.334, 4.105, 5.792], [9.896, 6.863, 11.18], [8.952, 8.311, 17.55], [2.588, 7.794, 21.838], [0.825, 2.861, 23.654], [4.337, 6.681, 22.125], [6.082, 5.274, 21.64], [0.634, 1.505, 19.938], [4.002, 8.818, 15.84], [7.841, 0.054, 23.59], [6.656, 2.655, 18.701], [4.333, 2.865, 23.652], [0.831, 0.052, 23.596], [4.33, 1.43, 22.127], [7.756, 1.37, 20.128], [0.837, 6.678, 22.132], [9.807, 4.707, 19.573], [7.828, 2.864, 23.65], [6.593, 5.9, 16.85], [8.126, 6.379, 20.001], [0.446, 9.172, 19.556], [7.925, 0.367, 18.052], [9.579, 4.013, 23.227], [5.401, 4.125, 19.217], [6.622, 10.122, 19.543], [2.575, 0.017, 21.642], [9.547, 7.718, 19.316], [3.184, 2.47, 19.198], [6.453, 1.879, 14.97], [2.578, 4.013, 23.227], [2.248, 8.115, 19.341], [6.08, 2.545, 21.832], [3.244, 4.377, 19.35], [4.329, 5.304, 23.593], [0.826, 1.427, 22.125], [4.343, 8.113, 23.654], [8.497, 6.739, 16.315], [0.732, 6.694, 20.042], [6.082, 4.014, 23.221], [7.836, 8.113, 23.651], [6.087, 7.797, 21.83], [5.12, 4.623, 16.069], [1.202, 4.353, 18.964], [9.58, 5.273, 21.646], [1.836, 1.326, 18.24], [3.035, 0.864, 16.438], [9.59, 9.266, 23.223], [9.59, 7.795, 21.838], [5.398, 0.998, 18.718], [4.168, 2.893, 15.299], [8.272, 9.128, 19.98], [0.841, 8.11, 23.659], [6.081, 0.121, 15.992], [4.522, 10.101, 17.244], [9.588, 0.308, 19.377], [7.832, 1.429, 22.121], [6.089, 9.263, 23.222], [8.471, 3.519, 18.913], [1.91, 7.39, 17.579], [6.084, 0.021, 21.64], [7.828, 5.306, 23.599], [7.836, 6.68, 22.126], [4.333, 0.054, 23.595], [2.578, 2.541, 21.842], [9.585, 0.02, 21.635], [2.573, 5.269, 21.644], [2.438, 7.254, 11.469], [10.44, 6.916, 15.6], [3.862, 6.682, 19.888], [6.36, 2.957, 16.77], [0.831, 5.302, 23.604], [2.588, 9.263, 23.227], [5.548, 8.769, 18.51], [9.579, 2.548, 21.833], [6.007, 6.414, 19.038], [8.364, 5.824, 14.46], [8.838, 10.156, 16.189], [3.59, 4.962, 17.433], [8.936, 3.678, 13.089], [1.956, 1.854, 14.153], [1.739, 8.533, 15.599], [1.257, 5.308, 16.824], [9.664, 5.836, 17.924], [10.56, 0.47, 17.564], [10.201, 1.998, 13.617], [10.511, 9.619, 14.627], [5.664, 9.073, 14.226], [3.587, 9.46, 12.73], [1.636, 2.832, 16.715], [9.594, 7.776, 13.565], [2.846, 9.927, 18.563], [8.361, 1.355, 14.754], [3.627, 1.236, 12.363], [7.879, 8.366, 15.247]]}, "notes_on_the_results": {"known_limit": "Where our DFT code holds a lanthanide's 4f shell in the core, it uses pslibrary's PAW files with an added f projector. That projector was set by agreement with VASP, so a repeat in VASP isn't wholly independent. "}, "run_times": ["melt and quench of 2 cells with the learned potential PET-MAD, 64 runs (164 atoms): 3,372 to 6,911 s each on 4 vCPUs (AMD EPYC).", "r²SCAN relaxation in our DFT code, 128 runs (164 atoms): 130 to 1,704 s each on 16 vCPUs (AMD EPYC, Intel Xeon).", "HSE06 single point in our DFT code, 4 runs (164 atoms): 450 to 790 s each on 16 vCPUs (AMD EPYC)."]}